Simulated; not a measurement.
{"material": "amorphous Sc₀.₆La₀.₄O₁.₅ on monolayer MoS₂", "family": "amorphous insulators on monolayer channels", "design": {"channel": "MoS2", "host": "Sc", "guest": "La", "share": 0.4, "nitrogen": 0}, "what": "one periodic stack of amorphous Sc₀.₆La₀.₄O₁.₅ and monolayer MoS₂, with two interfaces", "formula": "La18Mo12Sc26H8O70S24", "method": "A stack is periodic, with one perfect trigonal prismatic sheet of 12 formula units between the two faces of a film of the insulator. The film was melted and quenched alone by the learned potential PET-MAD, with every mass set to 25 u, and four hydrogens on each face, which extra anions balance (two H₂O in an oxide). Restraints kept it within 21 Å, the anions apart, and each hydrogen on an anion near its face. That potential, with D3's dispersion, laid the sheet on the film and set the stack's height. Then r²SCAN+rVV10 relaxed its atoms for up to about eight steps at Γ, and r²SCAN at one other k-point lined up the sheet and the film's middle by the potentials at their atoms. The insulator's edges are medians over 6 cells of the glass alone, which PET-MAD quenched and r²SCAN relaxed. They are from PBE0 with 1/ε∞ of exact exchange, in one snapshot of PET-MAD's zero-point and 300 K vibrations. The sheet is cut from the 2H crystal, as r²SCAN+rVV10 relaxes that. Its edges are the free sheet's in HSE06, each moved as spin–orbit coupling moves r²SCAN's. The code is our DFT code, but for the crystal, the spin–orbit shifts and the glass's ε∞, which are VASP's.", "check_against_measurements": {"summary": "This method failed its check, against 20 barriers for holes by photoemission on MoS₂ and WS₂ of one or more layers. A change of insulator was 1.31 eV off (root mean square), where 0.5 was allowed and predicting no change gives 1.28. The values were 1.0 eV off, and the worst, one each of TiO₂ and ZnO, 2.5 eV. Three changes of channel on silica were 0.95 eV off, against 0.57. Six conduction edges by internal photoemission were from 0.4 eV too low to 1.4 eV too high. These figures are from before hydrogen was tethered to the anions in the melt. The channel's gap, which the barrier for electrons subtracts, is unchecked, as are the density, the permittivity and the bonds.", "properties": {}}, "caveats": ["The barriers rest on the dipoles of the film's faces, which the potential and the assumed amount of hydrogen set, and the standard errors leave that out. The potential feels no long-range field, and nothing keeps a film unpolarised. So a stack's barriers are for the film's middle, between faces whose own can differ by 2 eV. An insulator that is grown on a sheet may meet it quite differently, and its screening of the sheet's gap isn't included.", "A stack has a gap if r²SCAN gives it over 0.3 eV at its one k-point. The others are averaged in, and the mean is unsound if they are the majority.", "By our own rule, a cell is partly crystallised if its cations' strongest Bragg peak is over half a perfect crystal's. Glassy ones have 0.15 to 0.4 of it, and some lie between.", "The hybrid's gaps of these glasses can miss those of real films by about 2 eV either way. Silica's is 9.9 eV against a measured 8.9 (Afanas'ev and Stesmans, 2000).", "The quick quench leaves defects in some films, such as molecules of water, or silicon with under four anions."], "this_stack": {"electron_barrier_ev": 3.45, "hole_barrier_ev": 0.08, "r2scan_gap_at_one_k_point_ev": 1.215}, "mean_of_all_stacks": {"electron_barrier_ev": 3.569, "hole_barrier_ev": -0.037, "percent_with_a_gap": 100.0}, "partly_crystallised": false, "strongest_bragg_peak_of_the_cations": 0.31, "closest_pair_across_without_hydrogen": {"atoms": "S–O", "angstrom": 2.89}, "hydrogens_on_no_anion": 0, "oxygens_with_two_or_more_hydrogens": 0, "quench_ps": 15.0, "structure_from_learned_potential": {"lattice_angstrom": [[11.0, 0.0, 0.0], [-5.5, 9.526, 0.0], [0.0, 0.0, 23.079]], "sites_fractional": [["Mo", 0.1481, 0.6487, 0.0714], ["S", 0.8149, 0.3184, 0.0028], ["S", 0.8138, 0.3143, 0.1378], ["Mo", 0.3129, 0.9822, 0.0692], ["S", 0.9791, 0.6486, 0.007], ["S", 0.9821, 0.6509, 0.1389], ["Mo", 0.1475, 0.1482, 0.0688], ["S", 0.8155, 0.8146, 0.0018], ["S", 0.8137, 0.8167, 0.1377], ["Mo", 0.3129, 0.4822, 0.0697], ["S", 0.9804, 0.1497, 0.0018], ["S", 0.9785, 0.1453, 0.135], ["Mo", 0.4811, 0.8167, 0.068], ["S", 0.1451, 0.4824, 0.0033], ["S", 0.1476, 0.4821, 0.1381], ["Mo", 0.4802, 0.3165, 0.0697], ["S", 0.1456, 0.9803, 0.0018], ["S", 0.1486, 0.9847, 0.1373], ["Mo", 0.65, 0.6497, 0.0696], ["S", 0.3137, 0.3162, 0.0023], ["S", 0.313, 0.3159, 0.1367], ["Mo", 0.813, 0.98, 0.0684], ["S", 0.4824, 0.6485, 0.0019], ["S", 0.4827, 0.6517, 0.1354], ["Mo", 0.6472, 0.1499, 0.069], ["S", 0.3111, 0.8135, 0.002], ["S", 0.3174, 0.8182, 0.1367], ["Mo", 0.8118, 0.481, 0.0721], ["S", 0.4804, 0.1505, 0.0022], ["S", 0.479, 0.1491, 0.136], ["Mo", 0.9806, 0.8179, 0.0711], ["S", 0.6485, 0.4822, 0.003], ["S", 0.6441, 0.4817, 0.1381], ["Mo", 0.9802, 0.3159, 0.0701], ["S", 0.6476, 0.9835, 0.0008], ["S", 0.6467, 0.9823, 0.1355], ["O", 0.3374, 0.6563, 0.4663], ["Sc", 0.4236, 0.4615, 0.3221], ["O", 0.241, 0.9885, 0.7506], ["Sc", 0.0067, 0.6429, 0.2767], ["O", 0.8836, 0.6997, 0.5317], ["O", 0.2135, 0.4138, 0.6304], ["O", 0.6609, 0.6067, 0.8729], ["O", 0.1079, 0.0963, 0.4552], ["O", 0.7496, 0.2537, 0.3536], ["O", 0.2393, 0.7156, 0.5807], ["O", 0.2923, 0.2513, 0.2997], ["La", 0.0002, 0.941, 0.5492], ["Sc", 0.9657, 0.3742, 0.7323], ["O", 0.5143, 0.9802, 0.7758], ["O", 0.0743, 0.088, 0.6976], ["O", 0.5685, 0.669, 0.3369], ["Sc", 0.9043, 0.3618, 0.4088], ["O", 0.9205, 0.4125, 0.8108], ["Sc", 0.6089, 0.4608, 0.428], ["O", 0.5408, 0.2694, 0.4766], ["O", 0.654, 0.19, 0.2537], ["La", 0.5463, 0.1066, 0.4021], ["O", 0.2151, 0.6961, 0.2765], ["O", 0.5595, 0.5828, 0.6315], ["O", 0.147, 0.4005, 0.7723], ["Sc", 0.6295, 0.8054, 0.6545], ["La", 0.1153, 0.8767, 0.836], ["O", 0.5661, 0.314, 0.8654], ["O", 0.016, 0.6412, 0.878], ["O", 0.4241, 0.703, 0.6786], ["Sc", 0.7375, 0.3298, 0.5227], ["O", 0.4107, 0.2788, 0.6843], ["La", 0.4445, 0.8183, 0.8603], ["O", 0.1373, 0.7855, 0.475], ["O", 0.0066, 0.7252, 0.3551], ["Sc", 0.6792, 0.7255, 0.8045], ["O", 0.8161, 0.2079, 0.4718], ["La", 0.4864, 0.7731, 0.2688], ["O", 0.6398, 0.148, 0.5689], ["O", 0.6827, 0.3093, 0.7188], ["La", 0.2437, 0.7762, 0.3802], ["O", 0.2522, 0.0833, 0.5722], ["O", 0.9696, 0.459, 0.5426], ["O", 0.7545, 0.6764, 0.4166], ["O", 0.8007, 0.9298, 0.4903], ["La", 0.3856, 0.9555, 0.5544], ["O", 0.8138, 0.6312, 0.669], ["O", 0.2782, 0.5683, 0.8882], ["O", 0.9025, 0.1603, 0.7513], ["O", 0.0727, 0.5784, 0.7055], ["O", 0.5706, 0.8388, 0.5735], ["Sc", 0.1285, 0.5426, 0.8347], ["O", 0.5393, 0.5277, 0.5065], ["La", 0.3346, 0.2772, 0.5118], ["Sc", 0.715, 0.0227, 0.5362], ["Sc", 0.9261, 0.6736, 0.4427], ["Sc", 0.1735, 0.4895, 0.2777], ["O", 0.3115, 0.0291, 0.3855], ["La", 0.3628, 0.4768, 0.7184], ["Sc", 0.7274, 0.383, 0.2932], ["O", 0.4671, 0.6399, 0.8025], ["O", 0.9417, 0.1285, 0.5733], ["O", 0.0745, 0.2763, 0.2543], ["Sc", 0.0998, 0.189, 0.7779], ["O", 0.9011, 0.7549, 0.7856], ["Sc", 0.6488, 0.1691, 0.6547], ["Sc", 0.9233, 0.0973, 0.4375], ["Sc", 0.9195, 0.8266, 0.6997], ["O", 0.8067, 0.5862, 0.2639], ["O", 0.8404, 0.8858, 0.6273], ["O", 0.6839, 0.8993, 0.8405], ["O", 0.3576, 0.0019, 0.8722], ["O", 0.5424, 0.9649, 0.4774], ["O", 0.601, 0.5095, 0.7584], ["Sc", 0.7054, 0.0024, 0.7672], ["O", 0.0286, 0.2779, 0.388], ["O", 0.6958, 0.4227, 0.5906], ["O", 0.0368, 0.0152, 0.3202], ["O", 0.7928, 0.9805, 0.3763], ["La", 0.4226, 0.4633, 0.8713], ["La", 0.2966, 0.806, 0.7093], ["O", 0.3059, 0.2817, 0.8013], ["Sc", 0.2141, 0.1341, 0.3756], ["La", 0.3805, 0.6007, 0.5734], ["O", 0.0306, 0.0498, 0.8449], ["O", 0.7975, 0.4623, 0.4469], ["O", 0.7424, 0.85, 0.7312], ["Sc", 0.6911, 0.5956, 0.5672], ["O", 0.1927, 0.394, 0.5124], ["O", 0.5854, 0.4007, 0.3443], ["O", 0.9553, 0.4507, 0.2926], ["La", 0.7833, 0.5104, 0.8213], ["Sc", 0.6254, 0.4457, 0.6813], ["O", 0.6881, 0.0162, 0.6723], ["O", 0.4818, 0.8797, 0.3571], ["O", 0.3646, 0.5288, 0.2494], ["Sc", 0.149, 0.6214, 0.5027], ["Sc", 0.2515, 0.0766, 0.6648], ["O", 0.3534, 0.3591, 0.4116], ["La", 0.8405, 0.1263, 0.2937], ["La", 0.8093, 0.7784, 0.3189], ["La", 0.9822, 0.6061, 0.6231], ["O", 0.2373, 0.7411, 0.8064], ["Sc", 0.0443, 0.336, 0.5792], ["La", 0.5859, 0.7871, 0.4302], ["O", 0.7269, 0.9026, 0.2593], ["O", 0.8972, 0.2877, 0.6492], ["O", 0.0811, 0.5402, 0.4224], ["La", 0.4558, 0.1752, 0.78], ["Sc", 0.9023, 0.094, 0.6626], ["O", 0.2841, 0.5361, 0.3497], ["O", 0.0892, 0.8554, 0.6483], ["O", 0.4234, 0.0284, 0.652], ["Sc", 0.2156, 0.4442, 0.4245], ["H", 0.2193, 0.2505, 0.2754], ["H", 0.0866, 0.2623, 0.2139], ["H", 0.6098, 0.1653, 0.2163], ["H", 0.0854, 0.0377, 0.2835], ["H", 0.3768, 0.0525, 0.9082], ["H", 0.0004, 0.6302, 0.9194], ["H", 0.9319, 0.0081, 0.8546], ["H", 0.5741, 0.2706, 0.9003]]}, "structure_after_r2scan": {"lattice_angstrom": [[11.0, 0.0, 0.0], [-5.5, 9.526, 0.0], [0.0, 0.0, 23.079]], "sites_fractional": [["Mo", 0.13, 0.6533, 0.0691], ["S", 0.7961, 0.3229, 0.0009], ["S", 0.7964, 0.3196, 0.1365], ["Mo", 0.2947, 0.9865, 0.068], ["S", 0.9595, 0.6527, 0.0045], ["S", 0.9643, 0.6551, 0.1376], ["Mo", 0.128, 0.1534, 0.0674], ["S", 0.7958, 0.8186, 0.9997], ["S", 0.7953, 0.8215, 0.1365], ["Mo", 0.2952, 0.4881, 0.068], ["S", 0.9614, 0.1539, 0.9997], ["S", 0.958, 0.1496, 0.1342], ["Mo", 0.4624, 0.8212, 0.0663], ["S", 0.1285, 0.4875, 0.0005], ["S", 0.1298, 0.487, 0.1368], ["Mo", 0.462, 0.3218, 0.0693], ["S", 0.1277, 0.9858, 0.0002], ["S", 0.1298, 0.9891, 0.1363], ["Mo", 0.6306, 0.6543, 0.0686], ["S", 0.2959, 0.3214, 0.0005], ["S", 0.2939, 0.3213, 0.1358], ["Mo", 0.7938, 0.9847, 0.0669], ["S", 0.4643, 0.6531, 0.9999], ["S", 0.463, 0.6563, 0.1346], ["Mo", 0.6294, 0.1544, 0.0681], ["S", 0.2927, 0.8187, 0.9997], ["S", 0.298, 0.8217, 0.1356], ["Mo", 0.7938, 0.4859, 0.0705], ["S", 0.4623, 0.1557, 0.0016], ["S", 0.4612, 0.153, 0.1358], ["Mo", 0.9619, 0.8219, 0.0693], ["S", 0.6295, 0.4866, 0.0017], ["S", 0.6274, 0.4872, 0.138], ["Mo", 0.9623, 0.321, 0.0684], ["S", 0.629, 0.9888, 0.9989], ["S", 0.6281, 0.9858, 0.1348], ["O", 0.3416, 0.6573, 0.4647], ["Sc", 0.4307, 0.4601, 0.3213], ["O", 0.2439, 0.9851, 0.7507], ["Sc", 0.0127, 0.6417, 0.2772], ["O", 0.8874, 0.695, 0.5319], ["O", 0.2184, 0.409, 0.6298], ["O", 0.6721, 0.6084, 0.8759], ["O", 0.1166, 0.0986, 0.456], ["O", 0.7613, 0.2578, 0.3537], ["O", 0.2423, 0.7118, 0.5812], ["O", 0.2964, 0.2499, 0.2992], ["La", 0.0066, 0.9369, 0.5497], ["Sc", 0.9719, 0.3713, 0.7327], ["O", 0.5223, 0.9792, 0.7766], ["O", 0.0791, 0.085, 0.6981], ["O", 0.5744, 0.6683, 0.3363], ["Sc", 0.909, 0.3586, 0.4128], ["O", 0.9266, 0.4066, 0.8123], ["Sc", 0.6111, 0.459, 0.4291], ["O", 0.5412, 0.266, 0.4783], ["O", 0.6566, 0.1917, 0.2528], ["La", 0.5551, 0.1079, 0.4029], ["O", 0.2202, 0.6957, 0.2737], ["O", 0.563, 0.581, 0.6332], ["O", 0.1541, 0.3982, 0.7735], ["Sc", 0.6334, 0.8039, 0.656], ["La", 0.1201, 0.8727, 0.8347], ["O", 0.5725, 0.3119, 0.8666], ["O", 0.0235, 0.6378, 0.8786], ["O", 0.4286, 0.7006, 0.68], ["Sc", 0.7386, 0.3279, 0.5245], ["O", 0.4157, 0.2774, 0.6857], ["La", 0.4516, 0.818, 0.8593], ["O", 0.1424, 0.7843, 0.4759], ["O", 0.0093, 0.7211, 0.3552], ["Sc", 0.6913, 0.7281, 0.8068], ["O", 0.8206, 0.203, 0.4735], ["La", 0.4942, 0.7747, 0.2711], ["O", 0.6461, 0.1462, 0.5701], ["O", 0.6892, 0.3092, 0.7198], ["La", 0.2495, 0.779, 0.3817], ["O", 0.2591, 0.0831, 0.5726], ["O", 0.9709, 0.4566, 0.5414], ["O", 0.7589, 0.6726, 0.4169], ["O", 0.8057, 0.9273, 0.4909], ["La", 0.3907, 0.9524, 0.5544], ["O", 0.8163, 0.6302, 0.6689], ["O", 0.2822, 0.5644, 0.8915], ["O", 0.9108, 0.1591, 0.7514], ["O", 0.0749, 0.5753, 0.707], ["O", 0.5732, 0.8384, 0.5748], ["Sc", 0.1339, 0.5379, 0.8354], ["O", 0.546, 0.5304, 0.5073], ["La", 0.3362, 0.2757, 0.5129], ["Sc", 0.7211, 0.0209, 0.5374], ["Sc", 0.9292, 0.667, 0.4439], ["Sc", 0.179, 0.4903, 0.2765], ["O", 0.3185, 0.0302, 0.3852], ["La", 0.3669, 0.4745, 0.7178], ["Sc", 0.734, 0.3831, 0.2942], ["O", 0.4771, 0.6422, 0.8051], ["O", 0.9492, 0.1269, 0.5732], ["O", 0.0812, 0.2782, 0.2497], ["Sc", 0.1046, 0.1846, 0.7786], ["O", 0.9053, 0.7511, 0.7858], ["Sc", 0.6524, 0.166, 0.6558], ["Sc", 0.9293, 0.0957, 0.4392], ["Sc", 0.924, 0.825, 0.6995], ["O", 0.8134, 0.5861, 0.2625], ["O", 0.8431, 0.8827, 0.6273], ["O", 0.6953, 0.9017, 0.8422], ["O", 0.3619, 0.0005, 0.8737], ["O", 0.5488, 0.9646, 0.4778], ["O", 0.604, 0.5051, 0.761], ["Sc", 0.7144, 0.0023, 0.7677], ["O", 0.0335, 0.276, 0.3887], ["O", 0.6988, 0.4209, 0.5919], ["O", 0.0413, 0.0189, 0.3209], ["O", 0.7995, 0.9796, 0.3769], ["La", 0.4319, 0.4603, 0.869], ["La", 0.2989, 0.8027, 0.7088], ["O", 0.3097, 0.2756, 0.8031], ["Sc", 0.2215, 0.1359, 0.3768], ["La", 0.3867, 0.6, 0.5732], ["O", 0.03, 0.0418, 0.845], ["O", 0.7976, 0.4562, 0.4476], ["O", 0.7482, 0.8481, 0.7323], ["Sc", 0.697, 0.5966, 0.5693], ["O", 0.1949, 0.3987, 0.5114], ["O", 0.5913, 0.4013, 0.3441], ["O", 0.9622, 0.4484, 0.288], ["La", 0.7896, 0.5063, 0.8197], ["Sc", 0.6297, 0.4436, 0.6823], ["O", 0.6953, 0.0152, 0.6735], ["O", 0.4888, 0.8826, 0.3568], ["O", 0.3709, 0.5271, 0.2472], ["Sc", 0.1533, 0.618, 0.503], ["Sc", 0.2572, 0.076, 0.6646], ["O", 0.3603, 0.3605, 0.411], ["La", 0.8532, 0.129, 0.296], ["La", 0.8172, 0.7779, 0.321], ["La", 0.9853, 0.6024, 0.6232], ["O", 0.2428, 0.7369, 0.8071], ["Sc", 0.048, 0.3344, 0.579], ["La", 0.5917, 0.7856, 0.4319], ["O", 0.7359, 0.9071, 0.2577], ["O", 0.9037, 0.2866, 0.6493], ["O", 0.0842, 0.5402, 0.4221], ["La", 0.4616, 0.1721, 0.7795], ["Sc", 0.9094, 0.0931, 0.6622], ["O", 0.2904, 0.535, 0.3478], ["O", 0.094, 0.854, 0.6475], ["O", 0.4292, 0.029, 0.6533], ["Sc", 0.2221, 0.446, 0.4236], ["H", 0.2198, 0.2502, 0.2782], ["H", 0.1164, 0.262, 0.2142], ["H", 0.5957, 0.1604, 0.2197], ["H", 0.0941, 0.0387, 0.2853], ["H", 0.3863, 0.063, 0.9063], ["H", 0.9975, 0.6228, 0.9189], ["H", 0.9306, 0.0026, 0.8533], ["H", 0.5838, 0.2648, 0.8995]]}, "definitions": "The barrier for holes is the channel's valence edge less the insulator's, and that for electrons is the insulator's conduction edge less the channel's. By our own rule, the glass's valence edge passes over one filled level for every 20 anions, which in oxides usually puts it 0.2 to 0.7 eV under the highest, and with nitrogen can put it further. Its conduction edge passes over up to as many empty levels that are spread over fewer than ten atoms.", "run_times": ["r²SCAN and HSE06 on the channel in our DFT code, 2 runs (3 to 12 atoms): 8 to 30 s each on 16 vCPUs (AMD EPYC, Intel Xeon).", "melt, quench and vibrations of the glass with PET-MAD, 6 runs (100 atoms): 1,692 to 2,012 s each on 4 vCPUs (AMD EPYC).", "r²SCAN relaxation of the glass in our DFT code, 6 runs (100 atoms): 200 to 399 s each on 16 vCPUs (AMD EPYC, Intel Xeon).", "levels of the glass in our DFT code, once with HSE06 and twice with dielectric-dependent PBE0, 6 runs (100 atoms): 235 to 506 s each on 16 vCPUs (AMD EPYC, Intel Xeon).", "melt and quench of the film with PET-MAD, 16 runs (122 atoms): 839 to 2,504 s each on 4 vCPUs (AMD EPYC, Intel Xeon).", "relaxation of the sheet on the film with PET-MAD and D3, 16 runs (158 atoms): 248 to 758 s each on 4 vCPUs (AMD EPYC, Intel Xeon).", "r²SCAN+rVV10 relaxation of the stack in our DFT code, 15 runs (158 atoms): 78 to 184 s each on 16 vCPUs (AMD EPYC, Intel Xeon).", "r²SCAN+rVV10 relaxation of the stack in our DFT code, with no result as it stopped with an error, 2 runs: 358 to 585 s each on 16 vCPUs (AMD EPYC)."]}